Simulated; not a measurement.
{"series": "Guests put into the same voids of amorphous Ta₅₀C₂₅N₂₅, in which only the guest changes", "guest": "La", "host": "amorphous Ta₅₀C₂₅N₂₅", "what": "One extra La atom, put in turn into each cell's roomiest void and the roomiest that lies 4.5 Å or more from that, and the lowest way that was found out of the place in which it comes to rest. That can be the site of a host atom, which it has pushed away. These are single hops, often uphill or with neighbours moving too, and not a path across the film.", "method": "Plane-wave PAW DFT in our DFT code, in neutral cells at the host's own lattice, with a Gaussian smearing of 0.1 eV and no vibrational terms. r²SCAN relaxed the atoms to about 0.025 eV/Å, and ran climbing-image elastic bands to 0.06, at the one k-point (¼, ¼, ¼) and without the program's default test that a top has only one unstable direction. Its energies are single points with a search for lower electronic states, on a shifted 2×2×2 mesh, with a smooth cutoff centred on 510 eV, and are extrapolated to no smearing. PBEsol and RPBE have the same structures, scaled to the host's volume in that functional, with no relaxation or search of their own, so a very low barrier can come out negative. They start from r²SCAN's state, or for a foreign guest from V to Ni afresh, with a moment on it.", "search": "The learned potential PET-MAD-S 1.6 let the guest fall, up to six times, to any lower state that it found within 2 Å or behind a barrier under 0.3 eV. It then pulled it in up to 16 directions until it rested in a well 2 Å or more away, and relaxed up to six of those paths. r²SCAN ran up to four of the lowest. From r²SCAN's start, another learned potential then made bands to up to 32 points around the guest, and r²SCAN ran up to three of the lowest. Where r²SCAN met a lower start, both searches proposed again from there, for up to six rounds in all. r²SCAN's lowest band from the last start that moves the guest 1.8 Å or more is given, with any that ends in a well preferred.", "definitions": "The solution energy is the cell's with the guest, less the host's and that of an atom of the guest's element. Where the host relaxed to a lower state once the guest was taken out, that state is the reference (host_settled_by_eV). The barrier is the path's top over its start, and the top over the element is the sum of those two. Any settling of the glass along the path counts in its top and end. Where the guest's resting place includes the chief moves of a still lower state, which the same cell reached once a guest was taken out in another run, that one is the reference (host_settled_in_another_run_by_eV). An element's reference is its crystal, relaxed in each functional: double hexagonal close-packed La. A rate is (kT/h) exp(−barrier/kT), with that prefactor assumed, for a guest that is already at the start. It ignores the hop back, and so is no rate of diffusion. Neighbours lie within 0.45 Å of the sum of the two covalent radii. Charges and volumes are Bader's, and are null where the program warned of unstable basins at or beside the guest, and for Be, whose charges proved erratic. Moments are Hirshfeld's, and in a host that is otherwise no magnet a small one on the cell alone may be an artefact. atoms_near lists those within 3.6 Å of the guest, by their x, y and z from it in Å. band is at the one k-point, and gives each image's distance of the guest from its start in Å, and its energy in eV. Of the other bands, an unfinished one was usually stopped as too high, so its top is no saddle, and one to no well ends under 0.05 eV below its top. band's_warnings are the program's own codes. estimated_change_at_a_relaxed_volume_eV comes from the pressures and the bulk modulus, and isn't included in any value.", "lab_check": "This missed its check. It rests on three loose measurements of Cu's activation energy, with a mark of 25% on average. The last probably includes the energy of solution, and our mean top over the element is 58% under it. We found no value that we could use for amorphous Ta–N, Ta–Si–N, Ti–Si–N, W–N or a carbide. In 32 scored cases in metallic glasses the same barrier was on average 53% off, and too low in all. So these single hops' barriers and rates shouldn't be taken for those of long-range diffusion. No solution energy was checked.", "known_errors": "Sites differ, so in nitrides and carbides a case's mean solution energy has a standard error of about 0.24 eV (34% of its typical size), and its mean barrier one of 0.23 eV (18%). In other hosts those are 0.16 eV (26%) and 0.18 eV (16%). A missed path leaves a barrier too high, and a missed site leaves a solution energy too high and usually its barrier too low. A settling of the glass that no run exposed counts as binding, and leaves a solution energy too low. The later rounds of the search lowered the first round's top by over 0.1 eV in 161 of 791 voids. In 5% of hops the motion across the top is chiefly the host's, so the barrier of the guest's own step may differ. In 15 cases, a search twice as hard from another seed moved 90 solution energies by a mean of 0.24 eV (31% of their mean size): 22 down and 14 up by over 0.1 eV, and at worst by 2.0. It moved 88 barriers by a mean of 0.29 eV (22% of their mean size): 22 down and 24 up by over 0.1 eV, and at worst by 2.5. It moved those 15 cases' mean barriers by a mean of 0.16 eV (12% of their mean size). Going from the one k-point to the mesh moved 1309 barriers of voids and vacancies by a mean of 0.05 eV (5% of their mean size), and a 3×3×3 mesh then moved 16 voids' barriers by a mean of 0.02 eV (1% of their mean size). VASP's r²SCAN, on the same structures, differed from 23 barriers by a mean of 0.005 eV (0.5% of their mean size). The test of a top's order left 13 voids' barriers unchanged, 12 of them in metallic glasses. Three more, in trial cells of nitrides, gave no comparison, as the repeat found a lower start. No larger cell was tried.", "the_host": {"cells": "3 periodic cells with no surface, chosen from four or five for a low energy and no strong Bragg peak, though so small a cell can be partly ordered or demixed. Learned potentials quenched them from the melt (NEP89, under 1 GPa, at about 800 K/ps; PET-MAD-S 1.6 at about 400 K/ps), with springs to keep hot anions from pairing. The learned PET-MAD-S 1.6 annealed each briefly and kept whichever of 370 or more local disturbances, swaps of unlike atoms among them, lowered it, and r²SCAN relaxed it to about zero stress. Such a glass can still settle further, and a deposited film can be more porous, less pure or crystalline.", "atoms_in_a_cell": {"C": 28, "N": 28, "Ta": 56}, "in_r²SCAN_without_spin": {"density_g_cm3": 13.26, "one_cell's_rough_bulk_modulus_GPa": 240, "states_at_the_Fermi_level_per_eV_and_atom": 0.29, "mean_Bader_charges_e": {"C": -1.75, "N": -1.7, "Ta": 1.73}}}, "over_the_voids": {"solution_energy_eV": {"count": 6, "r²SCAN's_range": [-0.79, 3.52], "r²SCAN's_standard_error": 0.62, "methods'_agreement_beyond_0.05_eV": {"on_each_member's_sign": {"agree": 4, "disagree": 2}, "on_each_pair's_order": {"agree": 13, "disagree": 1, "too_close_to_tell": 1}}}, "barrier_eV": {"count": 5, "r²SCAN's_range": [1.06], "r²SCAN's_standard_error": 0.66, "methods'_agreement_beyond_0.05_eV": {"on_each_member's_sign": {"agree": 5, "disagree": 0}, "on_each_pair's_order": {"agree": 10, "disagree": 0}}}, "top_over_the_element_eV": {"count": 5, "r²SCAN's_range": [1.76, 4.69], "r²SCAN's_standard_error": 0.56, "methods'_agreement_beyond_0.05_eV": {"on_each_member's_sign": {"agree": 5, "disagree": 0}, "on_each_pair's_order": {"agree": 9, "disagree": 1}}}}, "voids": [{"cell": 1, "solution_energy_eV": {"r²SCAN": 0.89, "PBEsol": -0.27, "RPBE": 0.91}, "barrier_eV": {"r²SCAN": 2.39, "PBEsol": 2.64, "RPBE": 1.97}, "top_over_the_element_eV": {"r²SCAN": 3.28, "PBEsol": 2.37, "RPBE": 2.87}, "end_over_start_eV": {"r²SCAN": 1.28, "PBEsol": 1.62, "RPBE": 0.89}, "log10_of_the_hop's_rate_per_s": {"100 °C": {"r²SCAN": -19.4, "PBEsol": -22.8, "RPBE": -13.6, "spread": 9.2}, "400 °C": {"r²SCAN": -4.8, "PBEsol": -6.6, "RPBE": -1.6, "spread": 5.0}}, "in_r²SCAN": {"start's_distance_from_the_void_Å": 2.7, "at_the_start": {"neighbours": {"C": {"count": 2, "shortest_Å": 2.61, "mean_Å": 2.74}, "N": {"count": 4, "shortest_Å": 2.34, "mean_Å": 2.75}, "Ta": {"count": 13, "shortest_Å": 3.11, "mean_Å": 3.62}}, "charge_e": 1.56, "volume_Å³": 20.4, "moment_μB": 0.0}, "host_atoms_displaced_over_1_Å_at_the_start": {"C": 3, "N": 2, "Ta": 3}, "rise_in_the_cell's_pressure_on_insertion_GPa": 1.3, "estimated_change_at_a_relaxed_volume_eV": {"solution_energy": -0.04, "barrier": -0.3}, "at_the_top": {"neighbours": {"C": {"count": 2, "shortest_Å": 2.45, "mean_Å": 2.82}, "N": {"count": 5, "shortest_Å": 2.47, "mean_Å": 2.59}, "Ta": {"count": 12, "shortest_Å": 3.0, "mean_Å": 3.49}}, "charge_e": 1.56, "volume_Å³": 18.3, "moment_μB": 0.0, "atoms_near": "C 0.42 1.42 1.96; N -1.68 -1.76 -0.38; N -1.48 0.88 -1.87; N -2.12 1.00 1.16; N 1.64 -1.53 -1.34; N -0.64 -1.37 2.26; Ta 0.06 -2.90 -0.78; Ta -0.99 2.76 0.96; C 1.99 2.02 -1.45; Ta 3.01 0.03 -1.21; Ta -0.12 2.35 -2.31; Ta -2.92 -0.92 1.29; Ta 2.79 -0.05 1.92; Ta -2.87 -0.67 -1.74; Ta 0.23 0.05 3.45"}, "moving_most_across_the_top": "C, 2.5 Å from the guest", "at_the_end": {"neighbours": {"C": {"count": 2, "shortest_Å": 2.97, "mean_Å": 3.04}, "N": {"count": 5, "shortest_Å": 2.48, "mean_Å": 2.58}, "Ta": {"count": 13, "shortest_Å": 3.14, "mean_Å": 3.56}}, "charge_e": 1.65, "volume_Å³": 18.7, "moment_μB": 0.0}, "jump_Å": 2.88, "neighbours_left_behind": 11, "other_atoms_that_moved_over_1_Å": ["C 2.5", "Ta 1.5"], "band": [[0.0, 0.0], [0.1, 0.04], [1.0, 0.69], [1.7, 0.97], [1.9, 1.08], [2.0, 1.59], [2.2, 1.89], [2.4, 1.88], [2.7, 2.29], [2.8, 1.74], [2.9, 1.21]], "moved_with_spin": false, "rise_in_the_cell's_pressure_from_start_to_top_GPa": 2.93}}, {"cell": 1, "solution_energy_eV": {"r²SCAN": -0.04, "PBEsol": -1.0, "RPBE": 0.1}, "barrier_eV": {"r²SCAN": 1.8, "PBEsol": 1.51, "RPBE": 1.58}, "top_over_the_element_eV": {"r²SCAN": 1.76, "PBEsol": 0.5, "RPBE": 1.68}, "end_over_start_eV": {"r²SCAN": 0.61, "PBEsol": 0.79, "RPBE": 0.36}, "log10_of_the_hop's_rate_per_s": {"100 °C": {"r²SCAN": -11.4, "PBEsol": -7.5, "RPBE": -8.5, "spread": 3.9}, "400 °C": {"r²SCAN": -0.3, "PBEsol": 1.9, "RPBE": 1.3, "spread": 2.2}}, "in_r²SCAN": {"start's_distance_from_the_void_Å": 0.9, "at_the_start": {"neighbours": {"C": {"count": 2, "shortest_Å": 2.41, "mean_Å": 2.55}, "N": {"count": 4, "shortest_Å": 2.5, "mean_Å": 2.57}, "Ta": {"count": 13, "shortest_Å": 2.93, "mean_Å": 3.35}}, "charge_e": 1.45, "volume_Å³": 17.3, "moment_μB": 0.0, "atoms_near": "C 0.90 -0.66 2.13; N -1.72 1.11 1.43; N -1.42 1.38 -1.59; N -2.00 -1.58 -0.20; N 0.98 2.35 0.86; C 0.86 -1.59 -2.01; Ta 0.20 0.59 -2.87; Ta 0.07 -2.58 1.79; Ta 0.17 3.09 -0.85; Ta 1.54 1.30 2.53; Ta 2.94 -0.83 1.05; Ta -2.63 -0.44 -1.88; Ta 2.80 1.78 -0.44; Ta -1.04 0.17 3.18; Ta -3.18 -0.46 1.06; Ta -0.95 -2.92 -1.64; Ta -2.74 2.17 -0.14; C 1.58 2.35 -2.20"}, "host_atoms_displaced_over_1_Å_at_the_start": {"C": 1, "N": 4, "Ta": 3}, "rise_in_the_cell's_pressure_on_insertion_GPa": 0.86, "estimated_change_at_a_relaxed_volume_eV": {"solution_energy": -0.02, "barrier": -0.02}, "at_the_top": {"neighbours": {"C": {"count": 4, "shortest_Å": 2.36, "mean_Å": 2.61}, "N": {"count": 2, "shortest_Å": 2.68, "mean_Å": 2.78}, "Ta": {"count": 12, "shortest_Å": 2.98, "mean_Å": 3.43}}, "charge_e": 1.39, "volume_Å³": 19.1, "moment_μB": 0.0, "atoms_near": "C -1.13 0.16 2.07; C -0.48 -0.91 -2.24; C 1.85 -1.80 -0.58; N 0.04 2.62 0.58; N 2.62 0.95 0.71; C -1.02 -2.79 -0.05; Ta -2.12 -1.58 1.38; Ta 1.67 -0.37 -2.49; Ta 1.77 2.49 -0.60; Ta -0.11 1.92 2.49; Ta -1.23 1.13 -2.84; N -3.27 -0.83 -0.20; Ta 3.17 -1.03 0.79; Ta 0.87 -3.13 1.08; Ta 0.47 -2.94 -1.79"}, "moving_most_across_the_top": "N, 2.9 Å from the guest", "at_the_end": {"neighbours": {"C": {"count": 4, "shortest_Å": 2.49, "mean_Å": 2.72}, "N": {"count": 4, "shortest_Å": 2.75, "mean_Å": 2.87}, "Ta": {"count": 13, "shortest_Å": 3.09, "mean_Å": 3.48}}, "charge_e": 1.54, "volume_Å³": 19.1, "moment_μB": 0.0}, "jump_Å": 2.37, "neighbours_left_behind": 9, "other_atoms_that_moved_over_1_Å": ["Ta 2.8", "C 1.6", "N 1.3", "N 1.2", "Ta 1.1"], "band": [[0.0, 0.0], [0.2, 0.98], [0.4, 1.39], [1.3, 1.79], [1.6, 1.81], [1.7, 1.53], [1.8, 1.64], [2.0, 1.54], [2.2, 1.24], [2.3, 0.94], [2.4, 0.67]], "other_bands'_tops_eV": ["1.81"], "moved_with_spin": false, "rise_in_the_cell's_pressure_from_start_to_top_GPa": 0.38}}, {"cell": 2, "doubts": ["Some of these results are doubtful; see the notes after them."], "solution_energy_eV": {"r²SCAN": 0.99, "PBEsol": 0.91, "RPBE": 0.95}, "barrier_eV": {"r²SCAN": 3.69, "PBEsol": 3.55, "RPBE": 3.39}, "top_over_the_element_eV": {"r²SCAN": 4.69, "PBEsol": 4.47, "RPBE": 4.34}, "end_over_start_eV": {"r²SCAN": 1.81, "PBEsol": 1.65, "RPBE": 1.68}, "log10_of_the_hop's_rate_per_s": {"100 °C": {"r²SCAN": -37.0, "PBEsol": -35.1, "RPBE": -32.9, "spread": 4.1}, "400 °C": {"r²SCAN": -14.5, "PBEsol": -13.5, "RPBE": -12.2, "spread": 2.3}}, "in_r²SCAN": {"start's_distance_from_the_void_Å": 0.9, "at_the_start": {"neighbours": {"C": {"count": 4, "shortest_Å": 2.49, "mean_Å": 2.66}, "N": {"count": 4, "shortest_Å": 2.18, "mean_Å": 2.61}, "Ta": {"count": 15, "shortest_Å": 2.92, "mean_Å": 3.47}}, "charge_e": 1.57, "volume_Å³": 16.4, "moment_μB": 0.0}, "host_atoms_displaced_over_1_Å_at_the_start": {"C": 1, "Ta": 2}, "rise_in_the_cell's_pressure_on_insertion_GPa": 5.25, "estimated_change_at_a_relaxed_volume_eV": {"solution_energy": -0.29, "barrier": -0.24}, "at_the_top": {"neighbours": {"C": {"count": 4, "shortest_Å": 2.63, "mean_Å": 2.73}, "N": {"count": 2, "shortest_Å": 2.41, "mean_Å": 2.76}, "Ta": {"count": 12, "shortest_Å": 2.98, "mean_Å": 3.38}}, "charge_e": 1.37, "volume_Å³": 19.0, "moment_μB": 0.0, "atoms_near": "N -0.47 2.06 1.17; C -0.30 -1.50 -2.14; C 0.16 -2.59 0.69; C 0.51 -0.27 2.64; C 2.68 1.10 0.26; Ta 1.89 -1.58 1.68; Ta -2.24 2.08 -0.12; N -2.42 -0.89 1.74; Ta 1.20 -0.24 -2.91; Ta 1.44 2.79 0.63; Ta 1.27 -2.75 -1.09; Ta -1.90 0.19 -2.65; Ta -1.44 0.90 2.84; Ta -0.79 -2.00 2.58; C 0.89 2.93 -1.38; C -3.26 0.45 -0.94"}, "moving_most_across_the_top": "Ta, 3.0 Å from the guest", "at_the_end": {"neighbours": {"C": {"count": 4, "shortest_Å": 2.6, "mean_Å": 2.68}, "N": {"count": 2, "shortest_Å": 2.42, "mean_Å": 2.79}, "Ta": {"count": 12, "shortest_Å": 3.11, "mean_Å": 3.42}}, "charge_e": 1.49, "volume_Å³": 19.0, "moment_μB": 0.0}, "jump_Å": 2.78, "neighbours_left_behind": 12, "other_atoms_that_moved_over_1_Å": ["Ta 2.8", "Ta 2.4", "Ta 1.4", "C 1.4", "N 1.2", "C 1.1", "Ta 1.0"], "band": [[0.0, 0.0], [0.2, 0.36], [0.6, 0.99], [0.8, 2.02], [1.2, 2.68], [1.5, 2.56], [1.8, 2.98], [2.6, 3.18], [2.7, 3.48], [2.7, 2.57], [2.8, 1.84]], "other_bands'_tops_eV": ["3.94"], "moved_with_spin": false, "rise_in_the_cell's_pressure_from_start_to_top_GPa": 1.39}, "notes_on_the_results": {"doubts": ["The motion across the top is chiefly that of other atoms, so the barrier of the hopping atom's own step may differ."]}}, {"cell": 2, "solution_energy_eV": {"r²SCAN": 3.52, "PBEsol": 3.21, "RPBE": 3.39}, "barrier_eV": {"r²SCAN": 1.06, "PBEsol": 1.11, "RPBE": 1.0}, "top_over_the_element_eV": {"r²SCAN": 4.58, "PBEsol": 4.32, "RPBE": 4.39}, "end_over_start_eV": {"r²SCAN": -0.46, "PBEsol": -0.57, "RPBE": -0.51}, "log10_of_the_hop's_rate_per_s": {"100 °C": {"r²SCAN": -1.4, "PBEsol": -2.1, "RPBE": -0.6, "spread": 1.5}, "400 °C": {"r²SCAN": 5.2, "PBEsol": 4.9, "RPBE": 5.6, "spread": 0.7}}, "in_r²SCAN": {"start's_distance_from_the_void_Å": 0.3, "at_the_start": {"neighbours": {"C": {"count": 3, "shortest_Å": 2.66, "mean_Å": 2.78}, "N": {"count": 4, "shortest_Å": 2.28, "mean_Å": 2.67}, "Ta": {"count": 13, "shortest_Å": 2.6, "mean_Å": 3.34}}, "charge_e": 1.0, "volume_Å³": 17.2, "moment_μB": 0.0, "atoms_near": "N -0.20 0.51 2.21; N -0.41 -2.29 1.13; Ta -2.13 -1.48 -0.21; N 2.47 -0.32 0.78; C -1.48 -0.39 -2.18; C 0.14 2.72 -0.15; Ta 1.46 1.91 1.55; Ta -1.34 1.76 -1.82; C -1.27 2.63 0.38; Ta 2.40 -1.07 -1.37; Ta 1.57 -1.76 1.95; Ta 1.71 1.96 -1.76; N -2.77 -0.34 1.57; Ta 0.37 -3.22 -0.63; N 0.90 -2.16 -2.36; Ta -1.32 -1.36 2.78; Ta 0.40 -0.40 -3.34; Ta -2.17 1.55 2.33"}, "host_atoms_displaced_over_1_Å_at_the_start": {"C": 1}, "rise_in_the_cell's_pressure_on_insertion_GPa": 4.56, "estimated_change_at_a_relaxed_volume_eV": {"solution_energy": -0.2, "barrier": -0.1}, "at_the_top": {"neighbours": {"C": {"count": 3, "shortest_Å": 2.58, "mean_Å": 2.66}, "N": {"count": 4, "shortest_Å": 2.16, "mean_Å": 2.79}, "Ta": {"count": 13, "shortest_Å": 2.62, "mean_Å": 3.39}}, "charge_e": 1.07, "volume_Å³": 18.1, "moment_μB": 0.0, "atoms_near": "N 0.81 -0.60 1.91; C -0.66 2.48 -0.24; C 0.76 2.40 -0.65; Ta -1.51 -2.07 -0.52; Ta -0.79 1.25 -2.21; N -2.19 -0.97 1.34; Ta 2.18 1.25 1.17; C -0.92 -0.94 -2.46; N 0.10 -2.93 0.82; N 3.08 -0.76 0.47; Ta -0.82 -2.05 2.47; Ta -2.11 0.79 2.50; Ta 2.21 1.48 -2.08; Ta 2.11 -2.19 1.61; Ta -3.46 0.05 -0.14; Ta 2.81 -1.50 -1.58"}, "moving_most_across_the_top": "the guest", "at_the_end": {"neighbours": {"C": {"count": 6, "shortest_Å": 2.41, "mean_Å": 2.7}, "N": {"count": 2, "shortest_Å": 2.4, "mean_Å": 2.58}, "Ta": {"count": 12, "shortest_Å": 2.58, "mean_Å": 3.37}}, "charge_e": 1.22, "volume_Å³": 17.3, "moment_μB": 0.0}, "jump_Å": 2.46, "neighbours_left_behind": 8, "other_atoms_that_moved_over_1_Å": ["C 1.6", "Ta 1.0"], "band": [[0.0, 0.0], [0.0, 0.1], [0.1, 0.43], [0.3, 0.79], [0.8, 1.01], [1.4, 0.69], [1.9, 0.33], [2.2, 0.11], [2.4, -0.35], [2.5, -0.52]], "other_bands'_tops_eV": ["1.03"], "moved_with_spin": false, "rise_in_the_cell's_pressure_from_start_to_top_GPa": 0.76}}, {"cell": 3, "solution_energy_eV": {"PBEsol": -0.85, "RPBE": -0.14}, "end_over_start_eV": {"PBEsol": 4.32, "RPBE": 3.89}, "log10_of_the_hop's_rate_per_s": {"100 °C": {"r²SCAN": -51.0, "PBEsol": -51.1, "RPBE": -45.1, "spread": 6.0}, "400 °C": {"r²SCAN": -22.3, "PBEsol": -22.3, "RPBE": -19.0, "spread": 3.3}}, "in_r²SCAN": {"start's_distance_from_the_void_Å": 1.7, "at_the_start": {"neighbours": {"C": {"count": 3, "shortest_Å": 2.78, "mean_Å": 3.0}, "N": {"count": 4, "shortest_Å": 2.51, "mean_Å": 2.53}, "Ta": {"count": 13, "shortest_Å": 2.91, "mean_Å": 3.48}}, "charge_e": 1.48, "volume_Å³": 18.4, "moment_μB": 0.0}, "host_atoms_displaced_over_1_Å_at_the_start": {"Ta": 1}, "rise_in_the_cell's_pressure_on_insertion_GPa": 2.83, "estimated_change_at_a_relaxed_volume_eV": {"solution_energy": -0.15, "barrier": -0.5}, "at_the_top": {"neighbours": {"C": {"count": 2, "shortest_Å": 2.43, "mean_Å": 2.66}, "N": {"count": 3, "shortest_Å": 2.33, "mean_Å": 2.54}, "Ta": {"count": 12, "shortest_Å": 2.85, "mean_Å": 3.4}}, "charge_e": 1.32, "volume_Å³": 19.1, "moment_μB": 0.0}, "moving_most_across_the_top": "Ta, 3.1 Å from the guest", "at_the_end": {"neighbours": {"C": {"count": 3, "shortest_Å": 2.48, "mean_Å": 2.62}, "N": {"count": 4, "shortest_Å": 2.32, "mean_Å": 2.72}, "Ta": {"count": 12, "shortest_Å": 2.85, "mean_Å": 3.39}}, "charge_e": 1.39, "volume_Å³": 18.2, "moment_μB": 0.0}, "jump_Å": 3.08, "neighbours_left_behind": 11, "other_atoms_that_moved_over_1_Å": ["Ta 1.5", "Ta 1.2", "Ta 1.1"], "band": [[0.0, 0.0], [0.3, 0.54], [0.5, 0.34], [0.4, 0.59], [0.5, 1.03], [0.8, 1.72], [1.4, 2.81], [2.0, 3.99], [2.4, 4.68], [2.9, 4.41], [3.1, 4.23]], "moved_with_spin": false, "rise_in_the_cell's_pressure_from_start_to_top_GPa": 3.12}}, {"cell": 3, "took_the_site_of_a_host_atom": "Ta", "no_barrier": "The search confirmed no path to another well. That sets no bound on its barrier.", "solution_energy_eV": {"r²SCAN": -0.79, "PBEsol": -1.11, "RPBE": -0.82}, "host_settled_in_another_run_by_eV": {"r²SCAN": 0.42}, "in_r²SCAN": {"start's_distance_from_the_void_Å": 2.2, "at_the_start": {"neighbours": {"C": {"count": 2, "shortest_Å": 2.42, "mean_Å": 2.54}, "N": {"count": 3, "shortest_Å": 2.36, "mean_Å": 2.45}, "Ta": {"count": 12, "shortest_Å": 3.1, "mean_Å": 3.46}}, "charge_e": 1.58, "volume_Å³": 18.3, "moment_μB": 0.0}, "host_atoms_displaced_over_1_Å_at_the_start": {"N": 2, "Ta": 1}, "rise_in_the_cell's_pressure_on_insertion_GPa": 4.6, "estimated_change_at_a_relaxed_volume_eV": {"solution_energy": -0.31}}}], "run_times": ["a search for paths on the learned potential PET-MAD-S 1.6 (113 atoms): 4,417 s on 16 vCPUs (Intel Xeon).", "r²SCAN relaxations and elastic bands in our DFT code, for a guest in a void, 8 runs (113 atoms): 16 to 140 s each on one H100.", "searches for saddles and their ends with a learned potential, and not DFT, 6 runs (113 atoms): 6 to 99 s each on one shared H100.", "searches for lower electronic states, and single points in r²SCAN, PBEsol and RPBE, in our DFT code, 7 runs (112 to 113 atoms): 44 to 129 s each on one H100.", "a search for paths on the learned potential PET-MAD-S 1.6, 2 runs (113 atoms): 1,002 to 2,215 s each on 4 vCPUs (AMD EPYC).", "r²SCAN relaxation of an element's crystal in our DFT code (4 atoms): 338 s on 8 vCPUs (AMD EPYC).", "PBEsol relaxation of an element's crystal in our DFT code (4 atoms): 19 s on 8 vCPUs (AMD EPYC).", "RPBE relaxation of an element's crystal in our DFT code (4 atoms): 20 s on 8 vCPUs (AMD EPYC).", "searches for lower electronic states, and single points in r²SCAN, PBEsol and RPBE, in our DFT code, 2 runs (112 atoms): 37 to 47 s each on one H200."]}